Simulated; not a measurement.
{"formula": "Nb3SBr3Cl4", "space_group": "P3m1", "property": "effective masses", "method": {"name": "r²SCAN+rVV10 without spin–orbit coupling or phonons, as the bare bands' conductivity masses, averaged over each edge's carriers at 300 K", "program": "The DFT code and BoltzTraP2 26.3.1"}, "notes": ["A carrier's mass is the harmonic mean over directions.", "The distance to the next band is the least at one k-point, among the states within 0.1 eV of the edge."], "caution": "Some of these results are doubtful; see the notes after them.", "values": {"electron_mass_mₑ": 3.2, "electron_masses_by_direction_mₑ": {"in the ab plane": 6.9, "along c": 1.5}, "electron_density_of_states_mass_mₑ": 5.6, "effective_density_of_conduction_states_at_300_K_per_cm3": 3.3e+20, "conduction_bottom_at": "M", "distance_to_the_next_conduction_band_eV": 0.66, "hole_mass_mₑ": 6.9, "hole_masses_by_direction_mₑ": {"in the ab plane": 6.3, "along c": 8.6}, "hole_density_of_states_mass_mₑ": 9.9, "effective_density_of_valence_states_at_300_K_per_cm3": 7.8e+20, "valence_top_at": "M", "distance_to_the_next_valence_band_eV": 0.0}, "structure": {"cell": {"a": 6.915, "c": 6.214}, "sites": [["Nb", "3d", 0.1386, 0.8614, 0], ["S", "1a", 0, 0, 0.2768], ["Br", "3d", 0.8291, 0.1709, 0.7254], ["Cl", "1b", "1/3", "2/3", 0.7902], ["Cl", "3d", 0.4999, 0.5001, 0.2143]], "relaxed_in": "r²SCAN+rVV10", "starting_structure": "a calculated one, made by putting other elements into a structure from the Materials Project or the Crystallography Open Database and relaxing it with the learned potential PET-OMat"}, "ground_state": {"method": "r²SCAN+rVV10", "program": "dft", "energy_above_hull_meV_per_atom": 19, "magnetic_order": "none"}, "notes_on_the_results": {"notes": ["The gap of these bands, 0.95 eV, is well under HSE06's with spin–orbit coupling, 1.62, so their edges may be other states than the real ones, or have other shapes.", "The remaining notes are on the crystal's structure and ground state.", "At its size, the gap in r²SCAN+rVV10 is typically 20 to 40% too narrow, by our tests, and can be under half the real one."], "on_the_method": {"known_error": "We have no test on bands as narrow as its electrons' and holes', whose masses depend strongly on the functional, and whose real carriers often hop as small polarons."}}, "run_times": {"this_property": ["r²SCAN+rVV10 single point with band energies (11 atoms, 5×5×5 k-mesh, bands at 31 k-points): 23 s on 4 vCPUs (Intel Xeon).", "r²SCAN+rVV10 single point with band energies, 3 runs (11 atoms, 5×5×5 k-mesh): from 10 s (bands at 118 k-points) to 29 s (bands at 320 k-points) on 16 vCPUs (Intel Xeon), summing to 63 s.", "BoltzTraP2, band interpolation and Boltzmann transport (11 atoms, 4 bands, 121 irreducible k-points): 2 s on 4 vCPUs (AMD EPYC).", "Together these used 18 vCPU-minutes."]}}